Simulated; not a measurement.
{"material": "amorphous SiO₂/largely crystalline HfO₂ with an oxide layer of 75% Lu and 25% Sc", "family": "dipole layers between amorphous silica and largely crystalline hafnia", "design": {"dopant": "Sc", "codopant": "Lu", "share": 75}, "added_cations_1e14_per_cm2": {"Lu": 5.44, "Sc": 1.81}, "method": "Learned potentials made this structure. NEP89 quenched the two films, and PET-MAD relaxed them, and then, with every mass set to 25 u, melted the middle of the stack at 5000 K, held it at 3200 K for 4.5 ps, cooled it to 1400 K in 9 ps and then to 100 K, and relaxed it. r²SCAN at 500 eV (PAW, Γ point, dipole correction) then relaxed it for up to 12 steps, towards 0.12 eV/Å. Atoms tagged 0 stayed where the potentials put them, and those tagged 2 moved as one body. The undoped stacks' and crystalline oxides' values were calculated beforehand in the DFT code, with the same PAW files. A threshold shift is the vacuum step of a blank, which is the same stack with a layer of HfO₂, less this stack's.", "check_against_measurements": "This method missed its check: for six elements, differences between mean shifts were 0.32 V off, where 0.25 was allowed and predicting no change gives 0.44. That supports a large change's direction, and not its size. The other quantities are unchecked. No measured shift was compared for Lu. Measured with Sc alone, in other stacks: −0.05 V for a whole film of its oxide, with fixed charge taken out (Adachi et al., ECS Transactions 11(4), 157, 2007).", "limits": "There is no silicon channel, gate metal or fixed charge, and the layer was put at the interface by hand. The potentials have no explicit long-range electrostatics. PET-MAD's energies favour large dipoles more than r²SCAN's do, so it probably exaggerates differences between layers. The slab's free faces can set its gap. The melt's height is fixed by an assumed volume for each oxide, which the added thickness mostly repeats.", "note": "This is one small glass. Its step scatters from glass to glass by 0.6 to 1.2 V, depending on the layer, so only the mean of many is a prediction. A state's shares are as the DFT code divides it among the atoms, and another division would give other shares.", "zero_of_the_shifts": "The blank only adds HfO₂ to HfO₂, which should shift nothing, yet its vacuum step lies 0.26 ± 0.05 V from that of the stack with no layer, for an unknown cause. So the zero of these shifts is unsure by about that much, and those from the blank were mostly more negative than the measured ones. This layer's mean shift is negative from the blank and positive from the stack with no layer, so the calculation doesn't show which way it moves a threshold.", "threshold_shift_of_all_cells_V": {"mean": -0.256, "standard_error": 0.078, "cells": 124, "mean_from_the_stack_with_no_layer": 0.012}, "r2SCAN": {"vacuum_step_hafnia_less_silica_eV": -0.304, "slab_gap_eV": 4.018, "highest_filled_state_shares": {"O": 0.95, "Si": 0.0, "Hf": 0.04, "Lu": 0.01, "Sc": 0.0}, "lowest_empty_state_shares": {"O": 0.62, "Si": 0.13, "Hf": 0.02, "Lu": 0.21, "Sc": 0.02}, "threshold_shift_V": -1.64, "largest_force_left_eV_per_angstrom": 0.072, "dopants": {"Lu": {"effective_coordination_number": 5.07, "oxygen_bond_angstrom": 2.18, "share_of_its_oxygens_on_Si": 0.35, "share_of_its_oxygens_on_Hf": 0.65}, "Sc": {"effective_coordination_number": 5.15, "oxygen_bond_angstrom": 2.076, "share_of_its_oxygens_on_Si": 0.18, "share_of_its_oxygens_on_Hf": 0.73}}, "Si_O_Si_bridges": 43, "oxygens_on_one_Si": 10, "O_O_bonds": 0}, "structure_from_the_learned_potentials": {"cell_angstrom": [10.5, 10.5, 29.0], "elements": "O O O O O Si Si O Si Si Si Si O O O O O O Si O O O Si O Si Si O Si Si O O O O O O Si O O O O Si O O O O Si Si Si O O O Si Si Si O O O O O O O Si O O O Si O O Si Si O O Hf Hf O Hf Hf O Hf O O O O O Hf O O O O Hf O O Hf Hf Hf Hf Hf O Hf O O Hf Hf O O O O O O O O Hf O O Hf O Hf O O O O O Hf O O Hf O O O O O Hf O O O O Hf O Hf O O O Hf O Lu O O O Lu Lu O Lu Sc O O O O O O Sc O Lu Lu O", "tags": "11100010101011010011110001001100010111001110101101010011110111000111000021212112221112111112212111112221211122222222222121111112212221112112122211111111111111111111", "positions_angstrom": [[7.174, 0.652, 9.64], [1.288, 7.871, 9.703], [8.557, 9.468, 15.288], [3.056, 2.138, 5.304], [9.836, 2.84, 7.597], [6.588, 8.017, 8.554], [9.397, 8.361, 11.374], [6.633, 6.939, 7.35], [2.795, 8.247, 9.335], [5.746, 5.693, 6.862], [2.037, 2.969, 13.585], [9.728, 3.36, 6.043], [9.239, 9.683, 10.445], [2.788, 9.822, 12.695], [7.892, 8.933, 8.399], [7.715, 3.432, 13.899], [4.562, 0.267, 6.472], [6.863, 2.815, 7.537], [6.693, 7.741, 12.889], [9.514, 2.626, 11.826], [5.593, 2.8, 9.903], [6.343, 7.247, 9.918], [1.737, 2.535, 6.138], [1.404, 1.349, 7.214], [3.181, 6.99, 6.717], [0.529, 6.444, 9.979], [0.522, 5.616, 8.546], [4.098, 9.515, 7.338], [9.483, 0.167, 14.805], [4.786, 5.784, 14.421], [2.936, 9.624, 8.49], [5.341, 8.984, 8.227], [10.031, 4.957, 6.168], [0.6, 0.44, 11.776], [1.696, 6.51, 6.316], [0.43, 1.959, 11.322], [1.215, 5.648, 11.211], [3.695, 8.466, 10.643], [3.284, 7.019, 8.352], [5.412, 4.876, 8.223], [4.171, 9.492, 11.791], [0.49, 1.902, 9.697], [6.776, 7.616, 14.517], [1.871, 3.975, 6.906], [3.38, 2.321, 14.378], [6.883, 3.196, 5.942], [1.089, 9.808, 12.787], [8.255, 2.316, 12.855], [3.531, 8.483, 6.215], [0.465, 10.176, 14.252], [0.426, 2.668, 5.182], [2.472, 5.736, 12.308], [5.512, 3.273, 8.337], [0.095, 1.511, 8.169], [9.559, 6.983, 10.488], [8.048, 8.367, 12.273], [2.375, 4.567, 13.519], [0.244, 8.506, 12.278], [6.562, 4.777, 5.813], [1.743, 2.654, 11.998], [6.933, 1.958, 11.93], [8.44, 10.215, 9.163], [9.449, 0.382, 8.072], [4.343, 6.039, 6.137], [8.344, 2.953, 5.335], [6.142, 1.354, 10.68], [3.776, 5.461, 11.391], [6.644, 6.159, 12.442], [0.892, 5.282, 7.008], [4.426, 1.811, 6.095], [4.299, 2.592, 7.518], [5.72, 2.302, 5.247], [7.416, 1.824, 23.388], [3.951, 0.771, 15.7], [2.163, 0.681, 23.807], [2.166, 0.188, 18.35], [3.915, 1.831, 23.387], [7.472, 3.92, 18.24], [9.311, 0.266, 18.413], [2.16, 5.934, 23.815], [0.412, 3.084, 21.809], [9.163, 8.374, 23.757], [5.611, 1.714, 19.871], [0.44, 9.558, 18.157], [3.936, 2.992, 19.609], [5.667, 0.68, 23.811], [5.709, 4.205, 20.151], [2.453, 6.93, 19.347], [9.004, 6.861, 19.837], [7.484, 2.72, 19.81], [7.093, 9.276, 17.841], [0.41, 5.61, 22.001], [3.91, 7.084, 23.385], [0.527, 2.814, 19.774], [9.163, 9.742, 22.278], [0.255, 2.918, 16.382], [7.349, 7.992, 19.482], [3.992, 4.426, 18.137], [9.109, 5.394, 18.412], [0.298, 4.075, 18.262], [9.16, 5.932, 23.818], [0.412, 1.827, 23.388], [5.664, 9.745, 22.282], [4.061, 1.57, 17.757], [5.662, 5.936, 23.814], [0.722, 2.615, 14.431], [5.742, 9.493, 20.119], [2.168, 4.232, 20.083], [7.415, 0.359, 21.99], [5.662, 3.123, 23.762], [9.164, 3.119, 23.77], [2.162, 9.748, 22.279], [2.159, 8.375, 23.751], [0.412, 8.336, 21.798], [7.413, 7.081, 23.387], [0.412, 0.362, 21.992], [9.162, 4.491, 22.296], [7.422, 3.082, 21.809], [5.659, 8.377, 23.757], [5.512, 6.961, 19.471], [3.913, 8.336, 21.799], [9.145, 4.066, 16.303], [1.998, 5.42, 18.022], [2.216, 9.47, 20.136], [7.522, 1.352, 18.192], [5.666, 0.3, 18.44], [0.464, 1.577, 18.054], [7.417, 8.331, 21.801], [3.912, 5.609, 22.002], [2.303, 1.7, 19.772], [3.916, 0.362, 21.995], [5.663, 4.497, 22.292], [2.164, 3.122, 23.762], [0.261, 6.516, 17.933], [9.139, 4.186, 20.179], [6.03, 0.786, 16.2], [0.411, 7.083, 23.384], [7.456, 6.507, 17.851], [3.92, 8.205, 19.723], [9.161, 0.676, 23.808], [9.296, 1.622, 19.946], [7.414, 5.608, 22.001], [2.16, 4.495, 22.291], [3.914, 3.084, 21.805], [7.464, 2.66, 16.334], [4.918, 0.356, 11.167], [5.965, 4.182, 16.165], [1.977, 3.882, 16.505], [5.635, 5.507, 10.722], [6.8, 5.362, 14.567], [2.498, 7.098, 13.145], [3.651, 7.494, 14.818], [6.697, 9.285, 15.813], [2.239, 0.251, 16.342], [9.429, 1.197, 16.112], [3.018, 6.326, 16.471], [4.579, 9.414, 15.226], [8.665, 0.962, 13.634], [3.977, 9.524, 18.18], [5.878, 5.241, 18.352], [8.954, 9.466, 19.938], [0.415, 7.979, 19.587], [3.854, 4.403, 15.698], [5.332, 8.648, 12.592]]}, "structure_after_r2SCAN": {"cell_angstrom": [10.5, 10.5, 29.0], "elements": "O O O O O Si Si O Si Si Si Si O O O O O O Si O O O Si O Si Si O Si Si O O O O O O Si O O O O Si O O O O Si Si Si O O O Si Si Si O O O O O O O Si O O O Si O O Si Si O O Hf Hf O Hf Hf O Hf O O O O O Hf O O O O Hf O O Hf Hf Hf Hf Hf O Hf O O Hf Hf O O O O O O O O Hf O O Hf O Hf O O O O O Hf O O Hf O O O O O Hf O O O O Hf O Hf O O O Hf O Lu O O O Lu Lu O Lu Sc O O O O O O Sc O Lu Lu O", "tags": "11100010101011010011110001001100010111001110101101010011110111000111000021212112221112111112212111112221211122222222222121111112212221112112122211111111111111111111", "positions_angstrom": [[7.254, 0.631, 9.661], [1.326, 7.878, 9.704], [8.874, 9.44, 15.278], [3.056, 2.138, 5.304], [9.836, 2.84, 7.597], [6.588, 8.017, 8.554], [9.541, 8.37, 11.343], [6.633, 6.939, 7.35], [2.831, 8.251, 9.338], [5.746, 5.693, 6.862], [2.281, 2.958, 13.427], [9.728, 3.36, 6.043], [9.406, 9.661, 10.369], [2.964, 9.786, 12.692], [7.892, 8.933, 8.399], [7.965, 3.367, 13.852], [4.562, 0.267, 6.472], [6.863, 2.815, 7.537], [6.87, 7.717, 12.797], [9.693, 2.576, 11.776], [5.644, 2.768, 9.889], [6.398, 7.239, 9.917], [1.737, 2.535, 6.138], [1.404, 1.349, 7.214], [3.181, 6.99, 6.717], [0.611, 6.431, 9.976], [0.522, 5.616, 8.546], [4.098, 9.515, 7.338], [9.696, 0.163, 14.7], [5.099, 5.812, 14.265], [2.936, 9.624, 8.49], [5.341, 8.984, 8.227], [10.031, 4.957, 6.168], [0.839, 0.4, 11.665], [1.696, 6.51, 6.316], [0.614, 1.928, 11.265], [1.382, 5.623, 11.143], [3.774, 8.48, 10.602], [3.284, 7.019, 8.352], [5.412, 4.876, 8.223], [4.308, 9.452, 11.763], [0.572, 1.907, 9.649], [7.018, 7.639, 14.412], [1.871, 3.975, 6.906], [3.638, 2.32, 14.174], [6.883, 3.196, 5.942], [1.273, 9.792, 12.73], [8.437, 2.253, 12.786], [3.531, 8.483, 6.215], [0.682, 10.216, 14.174], [0.426, 2.668, 5.182], [2.67, 5.731, 12.2], [5.512, 3.273, 8.337], [0.095, 1.511, 8.169], [9.654, 6.946, 10.526], [8.159, 8.448, 12.177], [2.623, 4.555, 13.379], [0.376, 8.506, 12.259], [6.562, 4.777, 5.813], [1.955, 2.645, 11.844], [7.071, 1.998, 11.886], [8.493, 10.184, 9.167], [9.449, 0.382, 8.072], [4.343, 6.039, 6.137], [8.344, 2.953, 5.335], [6.236, 1.356, 10.685], [3.964, 5.462, 11.268], [6.938, 6.134, 12.366], [0.892, 5.282, 7.008], [4.426, 1.811, 6.095], [4.299, 2.592, 7.518], [5.72, 2.302, 5.247], [7.703, 1.821, 23.16], [4.244, 0.782, 15.504], [2.45, 0.677, 23.58], [2.442, 0.194, 18.13], [4.202, 1.828, 23.16], [7.752, 3.912, 18.03], [9.592, 0.272, 18.209], [2.447, 5.931, 23.588], [0.7, 3.081, 21.581], [9.45, 8.371, 23.529], [5.889, 1.723, 19.674], [0.723, 9.572, 17.934], [4.219, 2.989, 19.394], [5.955, 0.677, 23.583], [5.991, 4.214, 19.924], [2.734, 6.938, 19.135], [9.269, 6.864, 19.585], [7.777, 2.721, 19.6], [7.335, 9.278, 17.66], [0.698, 5.606, 21.773], [4.198, 7.081, 23.158], [0.811, 2.818, 19.555], [9.451, 9.738, 22.051], [0.502, 2.979, 16.188], [7.622, 7.992, 19.271], [4.266, 4.399, 17.906], [9.388, 5.401, 18.161], [0.579, 4.086, 18.049], [9.448, 5.929, 23.59], [0.699, 1.824, 23.161], [5.951, 9.742, 22.055], [4.348, 1.574, 17.547], [5.95, 5.933, 23.587], [0.954, 2.605, 14.244], [6.013, 9.497, 19.91], [2.454, 4.239, 19.85], [7.702, 0.356, 21.762], [5.949, 3.119, 23.535], [9.451, 3.116, 23.543], [2.449, 9.745, 22.051], [2.447, 8.372, 23.524], [0.699, 8.332, 21.571], [7.701, 7.078, 23.16], [0.699, 0.359, 21.765], [9.45, 4.488, 22.068], [7.709, 3.079, 21.582], [5.946, 8.373, 23.53], [5.792, 6.971, 19.226], [4.201, 8.333, 21.571], [9.401, 4.16, 16.102], [2.279, 5.428, 17.832], [2.506, 9.479, 19.903], [7.798, 1.333, 18.014], [5.936, 0.307, 18.261], [0.753, 1.592, 17.818], [7.705, 8.328, 21.573], [4.199, 5.605, 21.774], [2.586, 1.706, 19.547], [4.203, 0.359, 21.767], [5.95, 4.493, 22.065], [2.452, 3.118, 23.535], [0.55, 6.521, 17.7], [9.425, 4.187, 19.946], [6.331, 0.809, 15.995], [0.698, 7.08, 23.157], [7.723, 6.499, 17.573], [4.2, 8.211, 19.502], [9.449, 0.672, 23.581], [9.598, 1.622, 19.729], [7.702, 5.605, 21.774], [2.447, 4.492, 22.064], [4.202, 3.081, 21.578], [7.718, 2.65, 16.17], [5.048, 0.341, 11.196], [6.223, 4.172, 15.996], [2.22, 3.934, 16.254], [5.855, 5.434, 10.712], [7.15, 5.391, 14.529], [2.704, 7.091, 13.026], [3.934, 7.513, 14.658], [6.963, 9.313, 15.665], [2.538, 0.256, 16.123], [9.645, 1.276, 15.917], [3.336, 6.343, 16.303], [4.879, 9.441, 15.033], [8.815, 0.845, 13.491], [4.265, 9.525, 17.951], [6.146, 5.239, 18.138], [9.234, 9.469, 19.714], [0.696, 7.98, 19.352], [4.128, 4.412, 15.502], [5.467, 8.548, 12.497]]}, "run_times": ["melt and quench of 2 cells with the learned potential PET-MAD, 64 runs (164 atoms): 2,024 to 5,140 s each on 4 vCPUs (AMD EPYC, Intel Xeon).", "r²SCAN relaxation, 128 runs (164 atoms): 130 to 1,020 s each on 16 vCPUs (AMD EPYC, Intel Xeon).", "HSE06 single point, 4 runs (164 atoms): 425 to 596 s each on 16 vCPUs (AMD EPYC)."]}